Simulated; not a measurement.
{"formula": "HfSi", "space_group": "Pnma", "property": "relaxed structure and ground state", "method": {"name": "RPBE", "program": "dft", "in_general": "The crystal is relaxed with density functional theory in a plane-wave PAW code, using RPBE, a GGA functional, with spin. DFT starts from a learned potential's guess (PET-MAD or PET-OMat) where that lies near the starting structure, and from the starting structure too where the guess goes far. A few collinear magnetic orders are tried wherever a moment survives, and the relaxation keeps the starting symmetry unless such an order lowers it. All this is at 0 K, for perfectly ordered crystals, without zero-point energy, spin–orbit coupling, a Hubbard U or long-range dispersion forces."}, "structure": {"cell": {"a": 6.946, "b": 3.817, "c": 5.279}, "sites": [["Hf", "4c", 0.1757, 0.25, 0.1262], ["Si", "4c", 0.0433, 0.25, 0.6401]], "relaxed_in": "RPBE", "starting_structure": "a measured one from the Crystallography Open Database", "before_relaxation": {"space_group": "Pnma", "cell": {"a": 6.889, "b": 3.772, "c": 5.223}, "sites": [["Hf", "4c", 0.178, 0.25, 0.124], ["Si", "4c", 0.04, 0.25, 0.63]]}}, "values": {"volume_Å3_per_atom": 17.49, "density_g_per_cm3": 9.8, "formation_energy_eV_per_atom": -0.777, "band_gap_eV": 0.0, "magnetic_order": "none"}, "measured": ["Measured at an unlisted temperature: a = 6.889 Å, b = 3.772 Å and c = 5.223 Å (Russian Metallurgy, page 128, 1969; COD 1538648). The relaxed volume is 3.1% larger. In the measured cell, the relaxed fractional coordinates put every atom within 0.06 Å of its measured place."], "notes_on_the_results": {"notes": ["Relaxed HfSi: space group Pnma, 8 atoms in the primitive cell, 17.49 Å³ per atom, 9.80 g/cm³", "Neighbours: Hf has 7 Si (5 at 2.73, 1 at 2.87 and 1 at 2.91 Å) and 10 Hf at 3.37 to 3.82 Å. Si has 2 Si at 2.49 Å and 7 Hf (5 at 2.73, 1 at 2.87 and 1 at 2.91 Å).", "Formation energy: −0.777 eV per atom, from hcp Hf (space group P6_3/mmc) and Si (space group Fd-3m).", "Magnetism: no moments. No lower state came from starting with parallel spins.", "Band gap (RPBE): none, as the valence and conduction bands overlap, by at least 0.58 eV. The density of states at the Fermi level, averaged over about 0.1 eV, is 0.21 per eV per atom."]}, "run_times": {"this_calculation": ["RPBE single point, 5 runs (8 atoms): from 7 s (224 k-points, light settings) to 17 s (630 k-points) on 4 vCPUs (Intel Xeon), summing to 60 s.", "RPBE relaxation (8 atoms, 280 k-points, 6 steps): 25 s on 4 vCPUs (Intel Xeon).", "RPBE relaxation (8 atoms, 630 k-points, 3 steps): 9 s on 16 vCPUs (AMD EPYC).", "RPBE single point with band energies, 3 runs (8 atoms, 320 k-points): from 12 s (bands at 35 k-points) to 30 s (bands at 282 k-points) on 4 vCPUs (Intel Xeon), summing to 55 s.", "RPBE single point with band energies (8 atoms, 320 k-points, bands at 853 k-points): 10 s on 16 vCPUs (AMD EPYC).", "Together these used 14 vCPU-minutes."]}}